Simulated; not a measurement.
{"formula": "SrBeGeO4", "space_group": "I-4", "property": "spin–orbit splittings at the band edges", "method": {"name": "r²SCAN with spin–orbit coupling", "program": "dft", "known_error": "In our tests on 11 semiconductors with no atom heavier than tellurium, r²SCAN's split-off energies were typically 5% under the measured ones (in Carrier and Wei, arXiv:cond-mat/0403409), while its gaps are usually too narrow, and its spin splittings have had only one test against measurement (Sakano et al., arXiv:1205.3005)."}, "notes": ["The bands, and so the gap, were made self-consistent with spin–orbit coupling, with no atom moved.", "Coordinates of k are in the reciprocal axes of the conventional cell.", "The remaining notes are on the crystal's structure and ground state.", "The gap in r²SCAN is typically 20 to 30% too narrow, by our tests."], "values": {"r²SCAN_gap_without_the_coupling_eV": 5.09, "r²SCAN_gap_with_the_coupling_eV": 5.08, "valence_top_at": "near k = (0.13, 0.12, 0)", "conduction_bottom_at": "Γ", "valence_spin_splitting_meV": 16, "conduction_spin_splitting_meV": 0, "conduction_spin_splitting_coefficient_α_eV_Å": "under 0.05"}, "structure": {"cell": {"a": 5.146, "c": 7.005}, "sites": [["Sr", "2a", 0, 0, 0], ["Be", "2c", 0, 0.5, 0.25], ["Ge", "2b", 0, 0, 0.5], ["O", "8g", 0.1287, 0.2521, 0.361]], "relaxed_in": "r²SCAN", "starting_structure": "a calculated one from the Alexandria database"}, "ground_state": {"method": "r²SCAN", "program": "dft", "energy_above_hull_meV_per_atom": 18, "magnetic_order": "none"}, "notes_on_the_results": {"notes": ["Without the coupling, neither edge is a threefold level that lies clear of the other bands, so no split-off energy is given.", "Spins at the valence edge: the band's two branches lie 16 meV apart. The edge is a valley away from the k-points at which time reversal makes them meet, so it has no linear coefficient.", "Spins at the conduction edge: the band's two branches lie within 1 meV of each other. Near Γ they have no splitting that is linear in k, or one with a coefficient under 0.05 eV Å."]}, "run_times": {"this_property": ["r²SCAN+SOC single point with band energies (7 atoms, 5×5×5 k-mesh, with a search for the band edges over many further k-points): 13 s on 16 vCPUs (Intel Xeon)."]}}